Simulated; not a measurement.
{"material": "amorphous SiO₂/largely crystalline HfO₂ with an oxide layer of 50% Ga and 50% In, at 10.9×10¹⁴ cations/cm²", "family": "thinner and thicker dipole layers between amorphous silica and largely crystalline hafnia", "design": {"dopant": "In", "codopant": "Ga", "share": 50, "cations": 12}, "added_cations_1e14_per_cm2": {"Ga": 5.44, "In": 5.44}, "method": "Learned potentials made this structure. NEP89 quenched the two films, and PET-MAD relaxed them, and then, with every mass set to 25 u, melted the middle of the stack at 5000 K, held it at 3200 K for 4.5 ps, cooled it to 1400 K in 9 ps and then to 100 K, and relaxed it. r²SCAN at 500 eV (PAW, Γ point, dipole correction) then relaxed it for up to 12 steps, towards 0.12 eV/Å. Atoms tagged 0 stayed where the potentials put them, and those tagged 2 moved as one body. The undoped stacks' and crystalline oxides' values were calculated beforehand in the DFT code, with the same PAW files. A threshold shift is the vacuum step of a blank, which is the same stack with a layer of HfO₂, less this stack's. The blank's layer has as many cations as this one. What HSE06 adds to the blank is taken from a blank with eight. No cell was tested for whether bonds still join the silica to the hafnia.", "check_against_measurements": "At this dose the method failed its check. With La, Al and Y, mean shifts from the blank were 0.37 V off, where predicting no shift gives 0.29, though the three came out in the measured order. From the stack with no layer, which wasn't the check's zero, they were 0.20 V off. The measured values were interpolated or scaled from other doses, and the other elements and quantities are unchecked at this one. No measured shift was compared for Ga. No measured shift was compared for In.", "limits": "There is no silicon channel, gate metal or fixed charge, and the layer was put at the interface by hand. The potentials have no explicit long-range electrostatics. PET-MAD's energies favour large dipoles more than r²SCAN's do, so it probably exaggerates differences between layers. The slab's free faces can set its gap. The melt's height is fixed by an assumed volume for each oxide, which the added thickness mostly repeats.", "note": "This is one small glass. Its step scatters from glass to glass by 0.6 to 1.2 V, depending on the layer, so only the mean of many is a prediction. A state's shares are as the DFT code divides it among the atoms, and another division would give other shares.", "zero_of_the_shifts": "The blank only adds HfO₂ to HfO₂, which should shift nothing, yet its vacuum step lies 0.41 ± 0.05 V from that of the stack with no layer, for an unknown cause. So the zero of these shifts is unsure by about that much, and those from the blank were mostly more negative than the measured ones. This layer's mean shift is negative from the blank and positive from the stack with no layer, so the calculation doesn't show which way it moves a threshold.", "threshold_shift_of_all_cells_V": {"mean": -0.045, "standard_error": 0.074, "cells": 126, "mean_from_the_stack_with_no_layer": 0.359}, "r2SCAN": {"vacuum_step_hafnia_less_silica_eV": -0.251, "slab_gap_eV": 2.54, "highest_filled_state_shares": {"O": 0.95, "Si": 0.0, "Hf": 0.05, "Ga": 0.0, "In": 0.0}, "lowest_empty_state_shares": {"O": 0.57, "Si": 0.04, "Hf": 0.04, "Ga": 0.09, "In": 0.26}, "threshold_shift_V": -0.779, "largest_force_left_eV_per_angstrom": 0.111, "dopants": {"Ga": {"effective_coordination_number": 4.11, "oxygen_bond_angstrom": 1.878, "share_of_its_oxygens_on_Si": 0.19, "share_of_its_oxygens_on_Hf": 0.62}, "In": {"effective_coordination_number": 4.97, "oxygen_bond_angstrom": 2.152, "share_of_its_oxygens_on_Si": 0.46, "share_of_its_oxygens_on_Hf": 0.46}}, "Si_O_Si_bridges": 42, "oxygens_on_one_Si": 12, "O_O_bonds": 0}, "structure_from_the_learned_potentials": {"cell_angstrom": [10.5, 10.5, 30.0], "elements": "O Si O Si O O Si Si O Si O Si O O O O Si O O O O Si Si O O O Si O O O O O Si O O O O Si O O O O Si O O Si Si Si O O O Si O O Si O O O O O O Si Si O O O O O Si Si Si Si O Hf O O Hf O O O Hf Hf O O O Hf O Hf O Hf O O Hf O O O O Hf O O O O O Hf Hf O O Hf Hf O O Hf Hf O Hf O O Hf O O O O O O O O Hf O Hf O Hf O O O O O O Hf O O O Hf Hf Hf Ga O O O O Ga O O Ga O Ga Ga O In In Ga O In In O O O O O In O In O O O", "tags": "001110000111110001010111100110010101011101101011111100110110000000000011112222222112121111212222121111112121222222222121111222211122121211112111111111111111111111111111111111", "positions_angstrom": [[10.264, 2.8, 5.512], [2.263, 7.018, 7.057], [3.873, 3.019, 17.254], [8.951, 1.202, 10.819], [2.745, 6.492, 11.081], [3.798, 2.827, 8.302], [10.419, 5.594, 7.552], [8.931, 3.667, 6.021], [3.517, 6.931, 6.054], [4.473, 6.422, 13.569], [7.719, 0.479, 10.059], [3.767, 2.721, 9.912], [6.215, 3.07, 13.945], [3.55, 9.017, 10.253], [2.628, 7.058, 8.637], [5.298, 7.05, 7.878], [6.586, 6.3, 8.47], [3.898, 0.965, 14.814], [7.691, 7.498, 8.535], [9.068, 6.354, 10.605], [1.378, 5.684, 6.874], [2.605, 0.468, 13.869], [8.56, 0.474, 13.604], [9.124, 2.602, 10.029], [3.1, 1.268, 10.29], [4.754, 1.205, 6.36], [3.985, 2.627, 6.697], [6.422, 8.659, 10.383], [3.207, 10.293, 12.527], [5.816, 10.239, 8.331], [1.142, 0.468, 6.143], [1.855, 9.813, 14.802], [9.658, 3.0, 8.583], [1.661, 1.702, 13.547], [2.437, 2.69, 6.149], [8.613, 1.551, 12.36], [10.167, 6.987, 8.329], [6.166, 7.368, 11.256], [2.828, 3.876, 10.576], [10.393, 0.446, 10.73], [7.506, 3.908, 5.235], [1.13, 8.426, 10.607], [6.338, 10.186, 9.877], [3.308, 9.922, 7.453], [4.943, 7.394, 12.307], [5.055, 7.336, 6.29], [0.264, 9.606, 9.916], [9.057, 7.424, 9.38], [6.217, 6.096, 10.143], [7.83, 4.776, 12.515], [9.309, 8.942, 9.752], [2.742, 5.012, 11.71], [1.452, 8.335, 6.549], [1.031, 9.946, 8.549], [2.528, 7.75, 10.113], [5.313, 0.291, 10.977], [5.306, 8.948, 6.067], [1.532, 4.827, 12.724], [5.278, 2.964, 10.441], [5.923, 6.235, 5.425], [10.247, 4.506, 8.735], [1.723, 9.815, 7.127], [6.281, 4.722, 5.996], [6.855, 5.044, 7.485], [4.933, 3.802, 6.068], [8.547, 2.899, 7.404], [9.44, 5.187, 6.331], [0.447, 2.175, 7.997], [0.943, 2.064, 6.428], [4.836, 10.209, 7.025], [3.732, 10.455, 11.015], [8.619, 6.18, 12.147], [5.89, 0.185, 19.085], [0.669, 9.051, 19.316], [0.647, 6.309, 24.702], [0.641, 8.75, 24.763], [9.396, 2.362, 24.34], [2.392, 6.358, 22.743], [4.142, 6.307, 24.7], [2.393, 1.11, 22.759], [2.392, 7.604, 24.332], [2.928, 4.829, 17.128], [9.361, 10.226, 19.226], [9.393, 9.083, 22.95], [7.877, 7.562, 20.597], [5.895, 2.362, 24.341], [4.07, 10.467, 21.131], [5.94, 1.536, 20.605], [0.541, 7.578, 20.667], [2.214, 6.265, 20.542], [5.89, 6.362, 22.742], [9.709, 4.234, 14.763], [0.646, 4.945, 23.225], [2.393, 3.828, 22.944], [7.644, 8.75, 24.765], [0.644, 3.507, 24.759], [7.962, 2.376, 20.644], [9.393, 7.606, 24.333], [9.119, 4.912, 18.961], [5.513, 8.301, 20.157], [7.539, 5.101, 21.078], [4.034, 9.643, 17.181], [2.566, 0.452, 19.015], [9.471, 6.254, 20.405], [4.143, 10.197, 23.241], [0.627, 5.14, 21.139], [9.396, 6.358, 22.746], [0.685, 5.607, 14.348], [7.645, 10.198, 23.243], [5.895, 3.833, 22.946], [7.645, 1.065, 24.718], [2.394, 2.36, 24.341], [0.643, 10.197, 23.242], [9.397, 3.828, 22.942], [7.647, 4.944, 23.222], [0.647, 1.063, 24.718], [4.142, 8.749, 24.761], [9.589, 1.173, 20.685], [4.145, 1.063, 24.716], [6.284, 3.016, 19.037], [4.126, 5.606, 21.01], [1.01, 1.343, 16.538], [0.631, 2.333, 20.363], [5.895, 9.087, 22.954], [7.647, 3.507, 24.756], [5.894, 1.114, 22.759], [5.893, 7.605, 24.332], [0.756, 6.882, 15.918], [7.522, 9.176, 19.547], [6.092, 5.994, 18.628], [4.143, 4.944, 23.224], [2.392, 9.083, 22.95], [9.709, 7.613, 18.592], [9.394, 1.109, 22.76], [2.654, 8.108, 19.522], [7.642, 6.31, 24.696], [0.757, 10.333, 21.066], [2.431, 1.529, 20.725], [6.786, 8.529, 17.736], [7.539, 10.445, 21.144], [4.143, 3.506, 24.757], [6.106, 6.636, 16.75], [4.107, 9.475, 19.402], [5.952, 6.411, 20.565], [0.227, 10.209, 15.916], [8.101, 6.606, 15.849], [7.0, 0.296, 14.088], [2.128, 5.267, 18.79], [9.286, 9.041, 15.943], [5.709, 1.449, 14.62], [5.941, 8.508, 15.406], [7.417, 7.288, 12.336], [5.754, 2.95, 17.326], [4.156, 2.484, 20.647], [9.656, 7.429, 16.775], [5.876, 9.83, 16.735], [3.97, 6.532, 16.798], [7.607, 4.606, 14.758], [6.0, 3.839, 12.05], [7.8, 3.913, 19.612], [6.492, 4.421, 16.508], [0.469, 2.585, 14.95], [2.991, 1.041, 16.999], [9.543, 0.998, 14.812], [1.184, 9.173, 17.302], [6.002, 1.248, 16.476], [5.716, 6.025, 14.53], [9.705, 6.508, 13.264], [2.625, 8.127, 16.028], [8.939, 9.49, 13.137], [7.808, 8.38, 14.45], [1.718, 4.299, 15.651], [4.176, 4.996, 12.628], [3.069, 6.876, 14.242]]}, "structure_after_r2SCAN": {"cell_angstrom": [10.5, 10.5, 30.0], "elements": "O Si O Si O O Si Si O Si O Si O O O O Si O O O O Si Si O O O Si O O O O O Si O O O O Si O O O O Si O O Si Si Si O O O Si O O Si O O O O O O Si Si O O O O O Si Si Si Si O Hf O O Hf O O O Hf Hf O O O Hf O Hf O Hf O O Hf O O O O Hf O O O O O Hf Hf O O Hf Hf O O Hf Hf O Hf O O Hf O O O O O O O O Hf O Hf O Hf O O O O O O Hf O O O Hf Hf Hf Ga O O O O Ga O O Ga O Ga Ga O In In Ga O In In O O O O O In O In O O O", "tags": "001110000111110001010111100110010101011101101011111100110110000000000011112222222112121111212222121111112121222222222121111222211122121211112111111111111111111111111111111111", "positions_angstrom": [[10.264, 2.8, 5.512], [2.263, 7.018, 7.057], [3.935, 2.808, 17.102], [8.972, 1.183, 10.789], [2.752, 6.447, 11.047], [3.798, 2.827, 8.302], [10.419, 5.594, 7.552], [8.931, 3.667, 6.021], [3.517, 6.931, 6.054], [4.501, 6.321, 13.501], [7.754, 0.453, 10.01], [3.773, 2.663, 9.895], [6.245, 2.877, 13.851], [3.636, 8.954, 10.182], [2.628, 7.058, 8.637], [5.298, 7.05, 7.878], [6.586, 6.3, 8.47], [3.94, 0.782, 14.706], [7.691, 7.498, 8.535], [9.055, 6.292, 10.559], [1.378, 5.684, 6.874], [2.624, 0.312, 13.789], [8.626, 0.338, 13.52], [9.116, 2.599, 10.022], [3.124, 1.196, 10.247], [4.754, 1.205, 6.36], [3.985, 2.627, 6.697], [6.474, 8.642, 10.398], [3.214, 10.149, 12.44], [5.816, 10.239, 8.331], [1.142, 0.468, 6.143], [1.877, 9.651, 14.702], [9.658, 3.0, 8.583], [1.707, 1.566, 13.472], [2.437, 2.69, 6.149], [8.642, 1.479, 12.334], [10.167, 6.987, 8.329], [6.181, 7.334, 11.238], [2.821, 3.816, 10.525], [10.421, 0.454, 10.697], [7.506, 3.908, 5.235], [1.203, 8.455, 10.632], [6.368, 10.163, 9.869], [3.308, 9.922, 7.453], [4.952, 7.34, 12.27], [5.055, 7.336, 6.29], [0.295, 9.593, 9.93], [9.057, 7.407, 9.382], [6.217, 6.075, 10.117], [7.834, 4.669, 12.431], [9.351, 8.901, 9.799], [2.746, 4.956, 11.648], [1.452, 8.335, 6.549], [1.031, 9.946, 8.549], [2.564, 7.73, 10.112], [5.345, 0.254, 10.977], [5.306, 8.948, 6.067], [1.521, 4.744, 12.629], [5.283, 2.895, 10.407], [5.923, 6.235, 5.425], [10.247, 4.506, 8.735], [1.723, 9.815, 7.127], [6.281, 4.722, 5.996], [6.855, 5.044, 7.485], [4.933, 3.802, 6.068], [8.547, 2.899, 7.404], [9.44, 5.187, 6.331], [0.447, 2.175, 7.997], [0.943, 2.064, 6.428], [4.836, 10.209, 7.025], [3.771, 10.386, 10.963], [8.616, 6.076, 12.097], [5.982, -0.099, 18.865], [0.739, 8.807, 19.193], [0.73, 6.02, 24.525], [0.725, 8.462, 24.586], [9.48, 2.074, 24.163], [2.476, 6.069, 22.566], [4.226, 6.019, 24.523], [2.477, 0.822, 22.582], [2.476, 7.315, 24.155], [3.006, 4.615, 16.977], [9.453, 10.003, 19.06], [9.476, 8.794, 22.773], [7.946, 7.285, 20.491], [5.979, 2.074, 24.164], [4.161, 10.188, 20.954], [6.049, 1.242, 20.425], [0.607, 7.311, 20.497], [2.295, 6.012, 20.385], [5.974, 6.073, 22.565], [9.745, 4.051, 14.66], [0.729, 4.657, 23.048], [2.477, 3.54, 22.766], [7.728, 8.462, 24.588], [0.728, 3.219, 24.582], [8.063, 2.104, 20.461], [9.477, 7.318, 24.156], [9.195, 4.666, 18.787], [5.603, 8.028, 19.994], [7.618, 4.818, 20.9], [4.092, 9.406, 17.029], [2.672, 0.202, 18.861], [9.545, 5.981, 20.263], [4.227, 9.908, 23.064], [0.714, 4.876, 20.96], [9.48, 6.07, 22.569], [0.684, 5.452, 14.277], [7.728, 9.91, 23.066], [5.979, 3.544, 22.769], [7.728, 0.777, 24.541], [2.478, 2.072, 24.164], [0.727, 9.909, 23.065], [9.481, 3.54, 22.764], [7.731, 4.656, 23.045], [0.731, 0.775, 24.541], [4.225, 8.46, 24.584], [9.691, 0.935, 20.518], [4.228, 0.774, 24.54], [6.384, 2.732, 18.865], [4.199, 5.333, 20.835], [1.068, 1.157, 16.463], [0.741, 2.078, 20.222], [5.978, 8.798, 22.776], [7.731, 3.219, 24.579], [5.978, 0.826, 22.582], [5.976, 7.316, 24.155], [0.781, 6.711, 15.829], [7.656, 8.871, 19.394], [6.152, 5.726, 18.474], [4.227, 4.656, 23.047], [2.476, 8.795, 22.773], [9.676, 7.431, 18.478], [9.478, 0.821, 22.583], [2.726, 7.848, 19.365], [7.726, 6.022, 24.519], [0.845, 10.067, 20.895], [2.544, 1.271, 20.573], [6.854, 8.257, 17.596], [7.609, 10.163, 20.956], [4.227, 3.217, 24.58], [6.158, 6.44, 16.628], [4.197, 9.194, 19.244], [6.022, 6.142, 20.411], [0.276, 10.033, 15.834], [8.146, 6.417, 15.716], [7.062, 0.11, 13.96], [2.177, 5.049, 18.609], [9.332, 8.869, 15.846], [5.752, 1.237, 14.498], [6.008, 8.353, 15.282], [7.427, 7.194, 12.308], [5.814, 2.74, 17.175], [4.272, 2.206, 20.472], [9.665, 7.239, 16.662], [5.951, 9.635, 16.668], [4.032, 6.321, 16.675], [7.672, 4.418, 14.661], [5.992, 3.747, 12.028], [7.882, 3.649, 19.433], [6.536, 4.22, 16.367], [0.52, 2.418, 14.899], [3.06, 0.828, 16.879], [9.58, 0.848, 14.749], [1.229, 8.976, 17.185], [6.058, 1.042, 16.34], [5.746, 5.853, 14.413], [9.703, 6.387, 13.213], [2.672, 7.948, 15.942], [9.038, 9.371, 13.03], [7.875, 8.259, 14.351], [1.773, 4.13, 15.505], [4.18, 4.919, 12.544], [3.097, 6.768, 14.159]]}, "run_times": ["melt and quench of 2 cells with the learned potential PET-MAD, 64 runs (174 atoms): 2,272 to 5,808 s each on 4 vCPUs (AMD EPYC, Intel Xeon).", "r²SCAN relaxation, 127 runs (174 atoms): 98 to 1,355 s each on 16 vCPUs (AMD EPYC, Intel Xeon).", "HSE06 single point, 4 runs (174 atoms): 565 to 763 s each on 16 vCPUs (AMD EPYC)."]}